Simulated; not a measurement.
{"formula": "Mg3Si6As8", "space_group": "P4_332", "property": "band gap", "method": {"name": "HSE06, without phonons or spin–orbit coupling, but for the values that name the coupling", "program": "dft", "known_error": "In our tests on 150 semiconductors to which it gave 1 to 4 eV, HSE06 missed the measured gap by 0.3 eV on average, and was up to about 1 eV too narrow in ionic ones."}, "notes": ["HSE06's band edges were sought on its k-mesh, at points where the ground state's bands lie at or near their edges, and where its own levels pointed to a narrower gap. So a place that symmetry doesn't fix is usually taken from those bands, and is only rough.", "Coordinates of k are in the reciprocal axes of the conventional cell."], "values": {"band_gap_eV": 2.36, "gap_type": "direct", "valence_top_at": "near k = (0.42, 0.42, 0.41)", "conduction_bottom_at": "near k = (0.42, 0.42, 0.41)", "least_direct_gap_eV": 2.36, "band_gap_with_spin_orbit_eV": 2.31}, "structure": {"cell": {"a": 11.657}, "sites": [["Mg", "4a", 0.125, 0.125, 0.125], ["Mg", "8c", 0.4893, 0.4893, 0.4893], ["Si", "24e", 0.051, 0.3208, 0.4184], ["As", "8c", 0.3554, 0.3554, 0.3554], ["As", "24e", 0.111, 0.1345, 0.3721]], "relaxed_in": "r²SCAN", "starting_structure": "a calculated one from the Open Quantum Materials Database"}, "ground_state": {"method": "r²SCAN", "program": "dft", "energy_above_hull_meV_per_atom": 0, "band_gap_eV": 2.01, "magnetic_order": "none"}, "notes_on_the_results": {"notes": ["The gap with spin–orbit coupling is HSE06's, less the 0.05 eV that the coupling takes from the gap in r²SCAN on this structure."]}, "run_times": {"this_property": ["HSE06 single point with band energies (68 atoms, 4 k-points, bands at 3 k-points): 1.9 min on 32 vCPUs (Intel Xeon).", "r²SCAN+SOC single point with band energies (68 atoms, 2×2×2 k-mesh, with a search for the band edges over many further k-points): 18 min on 16 vCPUs (Intel Xeon).", "Together these used 5.8 vCPU-hours.", "Of these, the runs added for a study of the band edges with spin–orbit coupling (methods run: r²SCAN+SOC) used 4.8 vCPU-hours.", "A calculation may also rest on runs that weren't added for it."]}}